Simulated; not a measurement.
{"formula": "Sr4Pt3Ga", "space_group": "Pmm2", "property": "plasma frequency and Fermi velocity", "method": {"name": "r²SCAN", "program": "The DFT code and BoltzTraP2 26.3.1", "known_error": "In our tests on 28 metals, its plasma frequencies missed the measured ones by 13% in the median and were mostly too high, most of all in the magnets Fe and FeSn, at 1.7 and 2.6 times the measured."}, "notes": ["BoltzTraP2 interpolated the bands from 424 irreducible k-points. The sums over the Fermi surface are at 300 K, without spin–orbit coupling. The plasma frequency is Drude's, unscreened. All electrons are taken to have one mean free path λ, which isn't calculated. Correlations that make electrons heavier are left out."], "structure": {"cell": {"a": 4.379, "b": 4.45, "c": 11.388}, "sites": [["Sr", "1a", 0, 0, 0], ["Sr", "1b", 0, 0.5, 0.303], ["Sr", "1c", 0.5, 0, 0.5133], ["Sr", "1d", 0.5, 0.5, 0.7776], ["Pt", "1a", 0, 0, 0.7226], ["Pt", "1b", 0, 0.5, 0.5739], ["Pt", "1c", 0.5, 0, 0.1996], ["Ga", "1d", 0.5, 0.5, 0.0983]], "relaxed_in": "r²SCAN", "starting_structure": "a calculated one from the Alexandria database"}, "values": {"plasma_frequency_eV": 3.08, "rms_fermi_velocity_1e5_m_per_s": 5.28, "resistivity_times_mean_free_path_1e-16_ohm_m2": 29.6, "lowest_plasma_frequency_eV": 1.79, "highest_plasma_frequency_eV": 3.86, "resistivity_times_mean_free_path_along_best_axis_1e-16_ohm_m2": 19.6, "resistivity_times_mean_free_path_along_worst_axis_1e-16_ohm_m2": 71.3}, "ground_state": {"method": "r²SCAN", "program": "dft", "energy_above_hull_meV_per_atom": 45, "magnetic_order": "none"}, "notes_on_the_results": {"notes": ["The plasma frequency is 3.86 eV along b, 3.23 along a and 1.79 along c, with a root mean square of 3.08. On their own k-mesh, these sums have 0.36 states per eV and atom at the Fermi level.", "The resistivity times λ is 19.6 × 10⁻¹⁶ Ω m² along b, 27.5 along a and 71.3 along c, with a harmonic mean of 29.6."]}, "run_times": {"this_property": ["r²SCAN single point with band energies (8 atoms, 196 k-points, bands at 72 k-points): 29 s on 4 vCPUs (AMD EPYC).", "r²SCAN single point with band energies, 4 runs (8 atoms, 196 k-points): from 15 s (bands at 180 k-points) to 21 s (bands at 320 k-points) on 16 vCPUs (AMD EPYC), summing to 72 s.", "BoltzTraP2, band interpolation and Boltzmann transport, 3 runs (8 atoms, 4 bands): from 3 s (72 irreducible k-points) to 5 s (424 irreducible k-points) on 4 vCPUs, summing to 11 s.", "Together these used 22 vCPU-minutes."]}}